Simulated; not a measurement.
{"formula": "C10H7F3N2O2", "space_group": "P2_1", "property": "spin–orbit splittings at the band edges", "method": {"name": "r²SCAN with spin–orbit coupling", "program": "dft", "known_error": "In our tests on 11 semiconductors with no atom heavier than tellurium, r²SCAN's split-off energies were typically 5% under the measured ones (in Carrier and Wei, arXiv:cond-mat/0403409), while its gaps are usually too narrow, and its spin splittings have had only one test against measurement (Sakano et al., arXiv:1205.3005)."}, "notes": ["The bands, and so the gap, were made self-consistent with spin–orbit coupling, with no atom moved.", "Coordinates of k are in the reciprocal axes of the conventional cell.", "The remaining notes are on the crystal's structure and ground state.", "In a crystal of molecules, the gap in r²SCAN+rVV10 was typically 35 to 45% narrower than by G₀W₀ in our tests."], "values": {"r²SCAN_gap_without_the_coupling_eV": 2.91, "r²SCAN_gap_with_the_coupling_eV": 2.91, "valence_top_at": "Γ", "conduction_bottom_at": "zone-boundary point k = (0, 0, 0.5)", "valence_spin_splitting_meV": 0, "valence_spin_splitting_coefficient_α_eV_Å": "under 0.05", "conduction_spin_splitting_meV": 0, "conduction_spin_splitting_coefficient_α_eV_Å": "under 0.05"}, "structure": {"cell": {"a": 7.837, "b": 6.558, "c": 9.986, "beta": 94.39}, "sites": [["C", "2a", 0.0627, 0, 0.3384], ["C", "2a", 0.2275, 0.8293, 0.0632], ["C", "2a", 0.2406, 0.8631, 0.9272], ["C", "2a", 0.2482, 0.947, 0.3052], ["C", "2a", 0.2659, 0.9852, 0.1556], ["C", "2a", 0.2914, 0.0528, 0.8824], ["C", "2a", 0.2738, 0.7306, 0.3355], ["C", "2a", 0.3153, 0.1762, 0.1107], ["C", "2a", 0.3279, 0.209, 0.9742], ["C", "2a", 0.3673, 0.0785, 0.3998], ["H", "2a", 0.2125, 0.741, 0.8562], ["H", "2a", 0.1878, 0.6807, 0.097], ["H", "2a", 0.3026, 0.0788, 0.7764], ["H", "2a", 0.3437, 0.3002, 0.1806], ["H", "2a", 0.3677, 0.3573, 0.9399], ["H", "2a", 0.3306, 0.2383, 0.395], ["H", "2a", 0.3708, 0.0227, 0.5029], ["O", "2a", 0.3706, 0.7237, 0.6403], ["O", "2a", 0.3963, 0.3965, 0.661], ["N", "2a", 0.291, 0.5592, 0.3573], ["N", "2a", 0.452, 0.5654, 0.6379], ["F", "2a", 0.0501, 0.388, 0.7364], ["F", "2a", 0.0302, 0.1966, 0.3135], ["F", "2a", 0.0401, 0.9644, 0.468]], "relaxed_in": "r²SCAN+rVV10", "starting_structure": "a measured one from the Crystallography Open Database"}, "ground_state": {"method": "r²SCAN+rVV10", "program": "dft", "energy_above_hull_meV_per_atom": 446, "magnetic_order": "none"}, "notes_on_the_results": {"notes": ["Without the coupling, neither edge is a threefold level that lies clear of the other bands, so no split-off energy is given.", "Spins at the valence edge: the band's two branches lie within 1 meV of each other. Near Γ they have no splitting that is linear in k, or one with a coefficient under 0.05 eV Å.", "Spins at the conduction edge: the band's two branches lie within 1 meV of each other. Near the zone-boundary point k = (0, 0, 0.5) they have no splitting that is linear in k, or one with a coefficient under 0.05 eV Å.", "The remaining notes are on the crystal's structure and ground state.", "Its volume ends 9% smaller than in the measured structure from which it began. The calculation leaves out thermal and zero-point expansion."]}, "run_times": {"this_property": ["r²SCAN single point (48 atoms, 18 k-points): 24 s on 4 vCPUs (AMD EPYC).", "r²SCAN single point (48 atoms, 72 k-points): 20 s on 16 vCPUs (AMD EPYC).", "r²SCAN single point with band energies, 2 runs (48 atoms, 18 k-points): 14 s (bands at 26 k-points) and 29 s (bands at 70 k-points) on 16 vCPUs (AMD EPYC).", "r²SCAN+SOC single point with band energies (48 atoms, 18 k-points, with a search for the band edges over many further k-points): 2.1 min on 16 vCPUs (AMD EPYC).", "Together these used 51 vCPU-minutes."]}}